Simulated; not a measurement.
{"formula": "Zr4Mn2In5", "space_group": "P2/m", "property": "magnetic moments under pressure", "method": {"name": "r²SCAN, from cells of slightly less and more volume with the shape and atoms relaxed, at 0 K", "program": "dft", "known_error": "In our tests of r²SCAN on three strongly magnetic metals, the net moment's fall with pressure was within 12% of the measured one in two of them, but three times too small in YFe₂, and in 29 crystals whose d ln m/d ln V was 1 or more, another meta-GGA found no magnetic order in half, and typically differed by a factor of two in the rest."}, "notes": ["The remaining notes are on the crystal's structure and ground state.", "r²SCAN can give a metal moments that are too large, or that the real one lacks, and can choose the wrong order."], "structure": {"cell": {"a": 7.559, "b": 3.334, "c": 9.276, "beta": 94.87}, "sites": [["Zr", "2m", 0.2785, 0, 0.5618], ["Zr", "2m", 0.318, 0, 0.142], ["Mn", "2n", 0.4284, 0.5, 0.369], ["In", "1b", 0, 0.5, 0], ["In", "2n", 0.0479, 0.5, 0.3262], ["In", "2n", 0.3389, 0.5, 0.8542]], "relaxed_in": "r²SCAN", "starting_structure": "a calculated one from the Open Quantum Materials Database"}, "values": {"log_moment_slope_with_log_volume": 1.17, "hydrostatic_bulk_modulus_GPa": 86.9}, "ground_state": {"method": "r²SCAN", "program": "dft", "energy_above_hull_meV_per_atom": 53, "magnetic_order": "ferromagnetic"}, "notes_on_the_results": {"notes": ["With 2% less and more volume (steps of 0.02 in ln V), and the shape and atoms relaxed, in the same magnetic order, the pressure changes by +1.81 and −1.66 GPa, which is a bulk modulus of 86.9 GPa. Each 1% of volume changes a by 0.33%, b by 0.39% and c by 0.27%, and the angles too.", "The integral of the spin density's size, which is 0.79 μB per atom, changes by −2.41% when squeezed and by +2.25% when stretched, so d ln m/d ln V is 1.17. The net moment changes by −0.089 and +0.074 μB per formula unit."]}, "run_times": {"this_property": ["r²SCAN relaxation in a fixed cell, 7 runs (11 atoms, 400 k-points, spin-polarised): from 26 s (3 steps) to 2.0 min (4 steps) on 16 vCPUs, summing to 9.1 min."]}}